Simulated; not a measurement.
{"formula": "YMgInS4", "space_group": "Imma", "property": "large polarons", "method": {"name": "r²SCAN, by Fröhlich's model and Feynman's solution of it, from the band masses, the Born charges and the vibrations at Γ", "program": "dft", "known_error": "In our tests on six simple semiconductors and halides, the electrons' coupling lay within 20% of the value that follows from measurements in five (listed by Devreese, arXiv:cond-mat/0004497) and was half of it in CuCl (whose measured phonon we took from memory), and holes, edges of d or f bands and compounds of Pb, Bi or Po weren't tested."}, "notes": ["Spin–orbit coupling is left out. Where an edge is made of the levels of In, other than s levels, it can change that carrier's mass severalfold, and the other values change with the mass.", "Masses are in electron masses, at the polar phonons' energy from each band edge, and α is the Fröhlich coupling. The model leaves out short-range forces, which can trap a carrier whatever its α.", "The remaining notes are on the crystal's structure and ground state.", "The gap in r²SCAN is typically 20 to 30% too narrow, by our tests."], "caution": "Some of these results are doubtful; see the notes after them.", "values": {"electron_frohlich_coupling": 0.836, "electron_polaron_binding_meV": 34, "electron_polaron_mass_m_e": 0.26, "hole_frohlich_coupling": 1.89, "hole_polaron_binding_meV": 78, "hole_polaron_mass_m_e": 1.7, "mean_longitudinal_polar_phonon_meV": 40}, "structure": {"cell": {"a": 7.718, "b": 7.772, "c": 10.917}, "sites": [["Y", "4a", 0, 0, 0], ["Mg", "4c", 0.25, 0.25, 0.25], ["In", "4e", 0, 0.25, 0.6317], ["S", "8h", 0, 0.0213, 0.2485], ["S", "8i", 0.2446, 0.25, 0.0089]], "relaxed_in": "r²SCAN", "starting_structure": "a calculated one from the Alexandria database"}, "ground_state": {"method": "r²SCAN", "program": "dft", "energy_above_hull_meV_per_atom": 28, "magnetic_order": "none"}, "notes_on_the_results": {"notes": ["ε∞ is 5.70 and ε₀ is 12.5, and 1/ε∞ − 1/ε₀, as a mean over directions, is 0.0957. The longitudinal polar modes that screen most lie between 30 and 47 meV.", "Electrons, at Γ: the conductivity mass is 0.22, and α uses ⟨√m⟩² = 0.22. Summed over the polar modes, α is 0.84, and with a mean phonon of 40 meV the length √(ħ/2mω) is 20.9 Å. The polaron is bound by 33.9 meV, and its mass is 0.26.", "Holes, at Γ: the conductivity mass is 1.1, and α uses ⟨√m⟩² = 1.1, over 2 bands. Summed over the polar modes, α is 1.89, and with a mean phonon of 40 meV the length √(ħ/2mω) is 9.3 Å. The polaron is bound by 77.5 meV, and its mass is 1.7. With the band's anisotropy, the coupling adds to the polaron's mass, to first order, as α = 2.11 would in a round band. The bands' mixing, which is left out, would make the polaron heavier. By direction and band, the masses run from about 0.22 to 2.8 or more, so one mass stands for them only roughly. The band is no ellipsoid, and by a rough estimate its warping could change the polaron's mass by a tenth to a fifth.", "Each band within 0.12 eV of an edge is calculated out to 0.4 Å⁻¹ from it, and interpolated smoothly between the calculated directions. The conductivity mass is from the carriers' mean squared speed in those bands, by Boltzmann's weights. Their kT is set to two fifths of the phonons' energy, so that a parabolic band's current would be carried at that energy.", "For the coupling and the range of masses, a band is taken as a parabola in each direction, which understates α and the polaron's mass where it flattens further out. Where it doesn't reach the phonons' energy, the parabola is fitted where it comes nearest to that, and is rough. In the coupling, a split-off band counts by its Boltzmann factor at 300 K, or is left out if it's over 0.04 eV away and flat in some direction. A polaron's mass is the conductivity mass times the factor that Feynman's whole solution gives for the ellipsoid that best fits its band.", "With so narrow a calculated gap, ε∞ and a light band's mass can be far off, and the polarons' values with them."]}, "run_times": {"this_property": ["r²SCAN DFPT Γ-point phonons, permittivity and Born charges with their ground state (14 atoms, 4×4×4 k-mesh, 5×5×5 k-mesh for the density and further k-points of its own for the field's response): 68 s on 16 vCPUs (AMD EPYC).", "r²SCAN single point with band energies (14 atoms, 3×3×3 k-mesh, bands at 56 k-points): 10 s on 16 vCPUs (AMD EPYC).", "Together these used 21 vCPU-minutes."]}}